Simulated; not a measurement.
{"formula": "PbCd3(CO3)4", "space_group": "R32", "property": "band gap", "method": {"name": "HSE06, without phonons or spin–orbit coupling, but for the values that name the coupling", "program": "dft", "known_error": "In our tests on 56 compounds of Tl, Pb or Bi, HSE06 without spin–orbit coupling missed the measured gap by 0.5 eV on average, and was usually too wide."}, "notes": ["The change that spin–orbit coupling makes to the gap is from HSE06 made self-consistent with it.", "In our tests on 16 gaps under 4 eV, HSE06 with the coupling was 0.2 eV narrower than measured on average, and it can be 1 eV narrower in an ionic crystal.", "Coordinates of k are in the reciprocal axes of the conventional cell."], "structure": {"cell": {"a": 10.088, "c": 8.502}, "sites": [["Pb", "3a", 0, 0, 0], ["Cd", "9d", 0.5307, 0, 0], ["C", "3b", 0, 0, 0.5], ["C", "9e", 0.4669, 0, 0.5], ["O", "9e", 0.5946, 0, 0.5], ["O", "9e", 0.8724, 0, 0.5], ["O", "18f", 0.0075, 0.2058, 0.8208]], "relaxed_in": "r²SCAN", "starting_structure": "a calculated one from the Alexandria database"}, "values": {"band_gap_eV": 5.25, "gap_type": "indirect", "valence_top_at": "zone-boundary point k = (0, 1, 0.5)", "conduction_bottom_at": "Γ", "least_direct_gap_eV": 5.63, "least_direct_gap_at": "zone-boundary point k = (0.5, 0, 0.5)", "band_gap_with_spin_orbit_eV": 4.9, "gap_type_with_spin_orbit": "indirect, but nearly direct", "least_direct_gap_with_spin_orbit_eV": 4.92}, "ground_state": {"method": "r²SCAN", "program": "dft", "energy_above_hull_meV_per_atom": 23, "band_gap_eV": 4.03, "band_gap_with_spin_orbit_eV": 3.83, "magnetic_order": "none"}, "run_times": {"this_property": ["HSE06 single point with band energies, 2 runs (20 atoms, 3×3×3 k-mesh): 25 s (bands at 5 k-points) and 36 s (bands at 3 k-points) on 16 vCPUs (Intel Xeon).", "HSE06+SOC single point with band energies (20 atoms, 3×3×3 k-mesh, bands at 3 k-points): 2.4 min on 32 vCPUs (Intel Xeon).", "Together these used 93 vCPU-minutes."]}}